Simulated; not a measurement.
{"material": "amorphous Al₀.₅Mg₀.₅O₀.₉₁N₀.₂₃ on 4H-SiC", "family": "amorphous insulators on GaN and silicon carbide", "design": {"channel": "4H-SiC", "host": "Al", "guest": "Mg", "share": 0.5, "nitrogen": 0.2}, "what": "one periodic stack of amorphous Al₀.₅Mg₀.₅O₀.₉₁N₀.₂₃ and 4H-SiC(0001), with two interfaces", "formula": "Al29Mg29C120H24N15O62Si120", "method": "Quenched from the melt with the learned potential PET-MAD, and partly relaxed in r²SCAN with the channel's inner planes held. The barriers use this stack's line-up, HSE06 edges for the channel, and dielectric-dependent PBE0 edges for the vibrating glass. The channel is two mirrored halves, whose backs are capped with hydrogen and face each other across a gap.", "check_against_measurements": {"summary": "Barriers for holes were compared with 18 photoemission values from three groups, mostly of simple oxides on GaN. A change of insulator within one group's values was 0.63 eV off, against 1.03 eV for predicting no change, but among the metal oxides alone it was hardly better than predicting no change. Barriers for electrons failed the same check (1.6 eV off, no better than no change), and oxynitrides, the interface's own dipole and the other properties are unchecked.", "properties": {"barrier for holes": {"bar": "missed, with an error in a change of 0.63 eV, where 0.5 was allowed and predicting no change gives 1.03", "least_change_taken_as_resolved": "0.65 eV"}}, "failed": {"barrier for electrons": "an error in a change of 1.63 eV, against a bar of 0.50 and 1.60 for predicting no change"}}, "known_limit": "Against 12 measured cases on GaN and SiC, ten of this method's conduction edges were within about 0.8 eV, as often high as low. MgO's was about 3 eV too low, and that of an oxide of Al and Ti 1.5 eV too high. So a change in the barrier for electrons between insulators was no better than predicting none.", "caveats": ["By our own rule, a cell is partly crystallised if its cations' strongest Bragg peak is over half a perfect crystal's. Glassy ones have 0.15 to 0.4 of it, and some lie between.", "The hybrid's gaps of these glasses can miss those of real films by about 2 eV either way. Silica's is 9.9 eV against a measured 8.9 (Afanas'ev and Stesmans, 2000), and MgO's barriers on GaN are 2.3 eV for holes and 0.1 for electrons, against a measured 1.2 and 2.8 (Supardan and colleagues, 2019)."], "why_null": "On GaN, this method put the conduction edge about 3 eV too low for MgO, and 1.5 eV too high for an oxide of Al and Ti, so it gives no barrier for electrons for insulators like those.", "against_photoemission": "This very pair wasn't compared. In the check's Al₂O₃ on 4H-SiC, the insulator's conduction edge over the channel's valence edge is 0.82 eV below one group's measured value, and the barrier for holes is 0.71 eV above one group's measured value. In the check's Al₂Hf₂O₇ on 4H-SiC, the insulator's conduction edge over the channel's valence edge is 0.24 eV below one group's measured value, and the barrier for holes is 1.01 eV above one group's measured value. Nitrogen moves the valence edge, and this design may miss by another amount.", "quench_ps": 13.8, "partly_crystallised": false, "strongest_bragg_peak_of_the_cations": 0.188, "barriers_ev": {"electrons": null, "holes": 1.473}, "r2scan_gap_at_one_k_point_ev": 0.62, "largest_force_left_ev_angstrom": 0.074, "structure_from_learned_potential": {"lattice_angstrom": [[9.228, 5.328, 0.0], [-9.228, 5.328, 0.0], [0.0, 0.0, 45.69]], "sites_fractional": [["Si", 0.0012, 0.5032, 0.6002], ["Si", 0.1627, 0.8332, 0.5998], ["Si", 0.9978, 0.0052, 0.6011], ["Si", 0.166, 0.345, 0.598], ["Si", 0.3333, 0.6747, 0.6002], ["Si", 0.3264, 0.1729, 0.6011], ["Si", 0.5009, 0.5025, 0.6016], ["Si", 0.6639, 0.8332, 0.5998], ["Si", 0.4946, 0.0048, 0.6008], ["Si", 0.6611, 0.3318, 0.5991], ["Si", 0.8353, 0.6664, 0.6012], ["Si", 0.8308, 0.1685, 0.5991], ["C", 0.1656, 0.6688, 0.5859], ["C", 0.3284, 0.0036, 0.5869], ["C", 0.1632, 0.1736, 0.5861], ["C", 0.3368, 0.5086, 0.5867], ["C", 0.4984, 0.8388, 0.5868], ["C", 0.4964, 0.3353, 0.5864], ["C", 0.6676, 0.6671, 0.587], ["C", 0.8307, 0.0011, 0.5862], ["C", 0.6627, 0.1665, 0.586], ["C", 0.8324, 0.4993, 0.5866], ["C", 0.9979, 0.8362, 0.587], ["C", 0.9969, 0.337, 0.5856], ["Si", 0.1665, 0.667, 0.5446], ["Si", 0.3323, 0.0008, 0.5451], ["Si", 0.1661, 0.1676, 0.5448], ["Si", 0.3345, 0.5017, 0.5448], ["Si", 0.4996, 0.8345, 0.5449], ["Si", 0.499, 0.3337, 0.545], ["Si", 0.6671, 0.6664, 0.5452], ["Si", 0.8331, 0.0, 0.5449], ["Si", 0.6654, 0.166, 0.5446], ["Si", 0.8332, 0.4999, 0.5449], ["Si", 0.9993, 0.8339, 0.5452], ["Si", 0.9992, 0.334, 0.5443], ["C", 0.1667, 0.5, 0.531], ["C", 0.3333, 0.8333, 0.531], ["C", 0.1667, 1.0, 0.531], ["C", 0.3333, 0.3333, 0.531], ["C", 0.5, 0.6667, 0.531], ["C", 0.5, 0.1667, 0.531], ["C", 0.6667, 0.5, 0.531], ["C", 0.8333, 0.8333, 0.531], ["C", 0.6667, 1.0, 0.531], ["C", 0.8333, 0.3333, 0.531], ["C", 0.0, 0.6667, 0.531], ["C", 0.0, 0.1667, 0.531], ["Si", 0.1667, 0.5, 0.4896], ["Si", 0.3333, 0.8333, 0.4896], ["Si", 0.1667, 1.0, 0.4896], ["Si", 0.3333, 0.3333, 0.4896], ["Si", 0.5, 0.6667, 0.4896], ["Si", 0.5, 0.1667, 0.4896], ["Si", 0.6667, 0.5, 0.4896], ["Si", 0.8333, 0.8333, 0.4896], ["Si", 0.6667, 1.0, 0.4896], ["Si", 0.8333, 0.3333, 0.4896], ["Si", 0.0, 0.6667, 0.4896], ["Si", 0.0, 0.1667, 0.4896], ["C", 0.1667, 0.6667, 0.4758], ["C", 0.3333, 0.0, 0.4758], ["C", 0.1667, 0.1667, 0.4758], ["C", 0.3333, 0.5, 0.4758], ["C", 0.5, 0.8333, 0.4758], ["C", 0.5, 0.3333, 0.4758], ["C", 0.6667, 0.6667, 0.4758], ["C", 0.8333, 0.0, 0.4758], ["C", 0.6667, 0.1667, 0.4758], ["C", 0.8333, 0.5, 0.4758], ["C", 0.0, 0.8333, 0.4758], ["C", 0.0, 0.3333, 0.4758], ["Si", 0.1667, 0.6667, 0.4345], ["Si", 0.3333, 0.0, 0.4345], ["Si", 0.1667, 0.1667, 0.4345], ["Si", 0.3333, 0.5, 0.4345], ["Si", 0.5, 0.8333, 0.4345], ["Si", 0.5, 0.3333, 0.4345], ["Si", 0.6667, 0.6667, 0.4345], ["Si", 0.8333, 0.0, 0.4345], ["Si", 0.6667, 0.1667, 0.4345], ["Si", 0.8333, 0.5, 0.4345], ["Si", 0.0, 0.8333, 0.4345], ["Si", 0.0, 0.3333, 0.4345], ["C", 1.0, 0.5, 0.4208], ["C", 0.1667, 0.8333, 0.4208], ["C", 0.0, 0.0, 0.4208], ["C", 0.1667, 0.3333, 0.4208], ["C", 0.3333, 0.6667, 0.4208], ["C", 0.3333, 0.1667, 0.4208], ["C", 0.5, 0.5, 0.4208], ["C", 0.6667, 0.8333, 0.4208], ["C", 0.5, 1.0, 0.4208], ["C", 0.6667, 0.3333, 0.4208], ["C", 0.8333, 0.6667, 0.4208], ["C", 0.8333, 0.1667, 0.4208], ["Si", 1.0, 0.5, 0.3794], ["Si", 0.1667, 0.8333, 0.3794], ["Si", 0.0, 0.0, 0.3794], ["Si", 0.1667, 0.3333, 0.3794], ["Si", 0.3333, 0.6667, 0.3794], ["Si", 0.3333, 0.1667, 0.3794], ["Si", 0.5, 0.5, 0.3794], ["Si", 0.6667, 0.8333, 0.3794], ["Si", 0.5, 1.0, 0.3794], ["Si", 0.6667, 0.3333, 0.3794], ["Si", 0.8333, 0.6667, 0.3794], ["Si", 0.8333, 0.1667, 0.3794], ["C", 0.1667, 0.6667, 0.3656], ["C", 0.3333, 0.0, 0.3656], ["C", 0.1667, 0.1667, 0.3656], ["C", 0.3333, 0.5, 0.3656], ["C", 0.5, 0.8333, 0.3656], ["C", 0.5, 0.3333, 0.3656], ["C", 0.6667, 0.6667, 0.3656], ["C", 0.8333, 0.0, 0.3656], ["C", 0.6667, 0.1667, 0.3656], ["C", 0.8333, 0.5, 0.3656], ["C", 0.0, 0.8333, 0.3656], ["C", 0.0, 0.3333, 0.3656], ["H", 0.1667, 0.6667, 0.3421], ["H", 0.3333, 0.0, 0.3421], ["H", 0.1667, 0.1667, 0.3421], ["H", 0.3333, 0.5, 0.3421], ["H", 0.5, 0.8333, 0.3421], ["H", 0.5, 0.3333, 0.3421], ["H", 0.6667, 0.6667, 0.3421], ["H", 0.8333, 0.0, 0.3421], ["H", 0.6667, 0.1667, 0.3421], ["H", 0.8333, 0.5, 0.3421], ["H", 0.0, 0.8333, 0.3421], ["H", 0.0, 0.3333, 0.3421], ["Si", 0.0025, 0.4979, 0.9986], ["Si", 0.172, 0.8387, 0.9984], ["Si", 0.0056, 0.0013, 0.9993], ["Si", 0.1723, 0.3343, 0.0003], ["Si", 0.3376, 0.6676, 0.0078], ["Si", 0.34, 0.1745, 0.9995], ["Si", 0.509, 0.5066, 0.9995], ["Si", 0.6733, 0.8351, 0.001], ["Si", 0.5072, 0.0063, 0.9969], ["Si", 0.6716, 0.3357, 0.9999], ["Si", 0.8376, 0.6675, 0.0008], ["Si", 0.836, 0.1678, 0.001], ["C", 0.1694, 0.669, 0.0126], ["C", 0.3382, 0.004, 0.0119], ["C", 0.1708, 0.1682, 0.0139], ["C", 0.3379, 0.5008, 0.0143], ["C", 0.5043, 0.8365, 0.013], ["C", 0.505, 0.3379, 0.0136], ["C", 0.6722, 0.6695, 0.0147], ["C", 0.8385, 0.0022, 0.0137], ["C", 0.6698, 0.1678, 0.0143], ["C", 0.8394, 0.502, 0.0137], ["C", 0.0051, 0.8347, 0.0135], ["C", 0.0052, 0.3348, 0.0133], ["Si", 0.166, 0.6671, 0.0554], ["Si", 0.3342, 0.0013, 0.0542], ["Si", 0.167, 0.1665, 0.0551], ["Si", 0.3341, 0.4993, 0.0561], ["Si", 0.5013, 0.835, 0.0556], ["Si", 0.501, 0.3339, 0.0549], ["Si", 0.6678, 0.6667, 0.0555], ["Si", 0.8346, 0.0004, 0.0551], ["Si", 0.6666, 0.1668, 0.055], ["Si", 0.8342, 0.4999, 0.0549], ["Si", 0.001, 0.8339, 0.0549], ["Si", 0.0003, 0.3333, 0.055], ["C", 0.1667, 0.5, 0.0688], ["C", 0.3333, 0.8333, 0.0688], ["C", 0.1667, 1.0, 0.0688], ["C", 0.3333, 0.3333, 0.0688], ["C", 0.5, 0.6667, 0.0688], ["C", 0.5, 0.1667, 0.0688], ["C", 0.6667, 0.5, 0.0688], ["C", 0.8333, 0.8333, 0.0688], ["C", 0.6667, 1.0, 0.0688], ["C", 0.8333, 0.3333, 0.0688], ["C", 0.0, 0.6667, 0.0688], ["C", 0.0, 0.1667, 0.0688], ["Si", 0.1667, 0.5, 0.1102], ["Si", 0.3333, 0.8333, 0.1102], ["Si", 0.1667, 1.0, 0.1102], ["Si", 0.3333, 0.3333, 0.1102], ["Si", 0.5, 0.6667, 0.1102], ["Si", 0.5, 0.1667, 0.1102], ["Si", 0.6667, 0.5, 0.1102], ["Si", 0.8333, 0.8333, 0.1102], ["Si", 0.6667, 1.0, 0.1102], ["Si", 0.8333, 0.3333, 0.1102], ["Si", 0.0, 0.6667, 0.1102], ["Si", 0.0, 0.1667, 0.1102], ["C", 0.1667, 0.6667, 0.124], ["C", 0.3333, 0.0, 0.124], ["C", 0.1667, 0.1667, 0.124], ["C", 0.3333, 0.5, 0.124], ["C", 0.5, 0.8333, 0.124], ["C", 0.5, 0.3333, 0.124], ["C", 0.6667, 0.6667, 0.124], ["C", 0.8333, 0.0, 0.124], ["C", 0.6667, 0.1667, 0.124], ["C", 0.8333, 0.5, 0.124], ["C", 0.0, 0.8333, 0.124], ["C", 0.0, 0.3333, 0.124], ["Si", 0.1667, 0.6667, 0.1653], ["Si", 0.3333, 0.0, 0.1653], ["Si", 0.1667, 0.1667, 0.1653], ["Si", 0.3333, 0.5, 0.1653], ["Si", 0.5, 0.8333, 0.1653], ["Si", 0.5, 0.3333, 0.1653], ["Si", 0.6667, 0.6667, 0.1653], ["Si", 0.8333, 0.0, 0.1653], ["Si", 0.6667, 0.1667, 0.1653], ["Si", 0.8333, 0.5, 0.1653], ["Si", 0.0, 0.8333, 0.1653], ["Si", 0.0, 0.3333, 0.1653], ["C", 1.0, 0.5, 0.179], ["C", 0.1667, 0.8333, 0.179], ["C", 0.0, 0.0, 0.179], ["C", 0.1667, 0.3333, 0.179], ["C", 0.3333, 0.6667, 0.179], ["C", 0.3333, 0.1667, 0.179], ["C", 0.5, 0.5, 0.179], ["C", 0.6667, 0.8333, 0.179], ["C", 0.5, 1.0, 0.179], ["C", 0.6667, 0.3333, 0.179], ["C", 0.8333, 0.6667, 0.179], ["C", 0.8333, 0.1667, 0.179], ["Si", 1.0, 0.5, 0.2204], ["Si", 0.1667, 0.8333, 0.2204], ["Si", 0.0, 0.0, 0.2204], ["Si", 0.1667, 0.3333, 0.2204], ["Si", 0.3333, 0.6667, 0.2204], ["Si", 0.3333, 0.1667, 0.2204], ["Si", 0.5, 0.5, 0.2204], ["Si", 0.6667, 0.8333, 0.2204], ["Si", 0.5, 1.0, 0.2204], ["Si", 0.6667, 0.3333, 0.2204], ["Si", 0.8333, 0.6667, 0.2204], ["Si", 0.8333, 0.1667, 0.2204], ["C", 0.1667, 0.6667, 0.2342], ["C", 0.3333, 0.0, 0.2342], ["C", 0.1667, 0.1667, 0.2342], ["C", 0.3333, 0.5, 0.2342], ["C", 0.5, 0.8333, 0.2342], ["C", 0.5, 0.3333, 0.2342], ["C", 0.6667, 0.6667, 0.2342], ["C", 0.8333, 0.0, 0.2342], ["C", 0.6667, 0.1667, 0.2342], ["C", 0.8333, 0.5, 0.2342], ["C", 0.0, 0.8333, 0.2342], ["C", 0.0, 0.3333, 0.2342], ["H", 0.1667, 0.6667, 0.2577], ["H", 0.3333, 0.0, 0.2577], ["H", 0.1667, 0.1667, 0.2577], ["H", 0.3333, 0.5, 0.2577], ["H", 0.5, 0.8333, 0.2577], ["H", 0.5, 0.3333, 0.2577], ["H", 0.6667, 0.6667, 0.2577], ["H", 0.8333, 0.0, 0.2577], ["H", 0.6667, 0.1667, 0.2577], ["H", 0.8333, 0.5, 0.2577], ["H", 0.0, 0.8333, 0.2577], ["H", 0.0, 0.3333, 0.2577], ["O", 0.7509, 0.7702, 0.9161], ["Mg", 0.0562, 0.0777, 0.8872], ["Mg", 0.4331, 0.7172, 0.7644], ["N", 0.7619, 0.1873, 0.8523], ["N", 0.5062, 0.5801, 0.7832], ["O", 0.0111, 0.9989, 0.9636], ["O", 0.1841, 0.3776, 0.8044], ["O", 0.0409, 0.4872, 0.8582], ["O", 0.5683, 0.9342, 0.746], ["O", 0.6489, 0.4416, 0.7471], ["O", 0.6787, 0.3294, 0.9648], ["Mg", 0.7908, 0.2967, 0.6577], ["Mg", 0.8145, 0.9977, 0.6526], ["N", 0.7898, 0.7597, 0.7393], ["Mg", 0.6083, 0.2767, 0.7193], ["O", 0.0546, 0.6953, 0.9028], ["O", 0.9422, 0.4747, 0.7401], ["Al", 0.3163, 0.4404, 0.7747], ["O", 0.1656, 0.8361, 0.9621], ["Mg", 0.7667, 0.0549, 0.7693], ["Al", 0.4321, 0.8452, 0.8725], ["O", 0.4745, 0.0101, 0.6374], ["N", 0.3364, 0.6915, 0.8984], ["Mg", 0.5914, 0.5725, 0.728], ["O", 0.9591, 0.4469, 0.8042], ["Mg", 0.128, 0.8641, 0.8758], ["O", 0.6825, 0.829, 0.9655], ["Al", 0.3647, 0.232, 0.8833], ["Al", 0.6768, 0.6715, 0.9479], ["Al", 0.2339, 0.4216, 0.711], ["O", 0.5255, 0.3036, 0.6828], ["Mg", 0.3981, 0.3827, 0.6735], ["Al", 0.8966, 0.3762, 0.7078], ["O", 0.3406, 0.7087, 0.8061], ["O", 0.9643, 0.8939, 0.8642], ["Al", 0.4901, 0.0343, 0.7667], ["Mg", 0.7713, 0.7402, 0.8759], ["Mg", 0.0255, 0.3866, 0.7669], ["O", 0.8114, 0.6282, 0.7905], ["O", 0.0452, 0.1922, 0.854], ["Mg", 0.6815, 0.4994, 0.6611], ["Mg", 0.1866, 0.0166, 0.9428], ["O", 0.0166, 0.5088, 0.6371], ["O", 0.8486, 0.6482, 0.6367], ["O", 0.1653, 0.2383, 0.6868], ["Mg", 0.3698, 0.1832, 0.8065], ["O", 0.3851, 0.3908, 0.7217], ["N", 0.0515, 0.9766, 0.7927], ["Al", 0.2123, 0.3171, 0.8387], ["O", 0.1554, 0.0841, 0.732], ["Mg", 0.9369, 0.2505, 0.8843], ["N", 0.1282, 0.7813, 0.748], ["Al", 0.355, 0.359, 0.9461], ["N", 0.3105, 0.1798, 0.639], ["O", 0.5583, 0.8601, 0.8461], ["Mg", 0.967, 0.0072, 0.8293], ["Al", 0.9228, 0.5931, 0.8117], ["O", 0.7595, 0.2456, 0.9125], ["O", 0.3298, 0.6845, 0.6369], ["Mg", 0.9936, 0.6571, 0.9435], ["O", 0.5608, 0.3591, 0.8102], ["O", 0.8104, 0.4958, 0.8427], ["O", 0.6479, 0.3172, 0.6351], ["Mg", 0.8889, 0.6325, 0.7448], ["O", 0.291, 0.2576, 0.7742], ["Al", 0.9937, 0.6564, 0.6627], ["O", 0.8561, 0.4859, 0.6821], ["Al", 0.6808, 0.0243, 0.8269], ["N", 0.9694, 0.181, 0.7545], ["O", 0.6582, 0.8303, 0.6352], ["O", 0.8304, 0.6647, 0.9644], ["N", 0.5248, 0.0144, 0.9603], ["O", 0.9802, 0.7999, 0.6852], ["Mg", 0.5176, 0.6919, 0.6636], ["O", 0.332, 0.5306, 0.6804], ["Al", 0.3048, 0.4983, 0.8933], ["O", 0.8296, 0.1703, 0.6349], ["O", 0.2268, 0.0558, 0.8992], ["Mg", 0.9921, 0.1178, 0.7129], ["Al", 0.8176, 0.7931, 0.7008], ["Mg", 0.0186, 0.3156, 0.9416], ["Al", 0.639, 0.1768, 0.8827], ["Al", 0.2875, 0.8295, 0.818], ["O", 0.4969, 0.8601, 0.6846], ["N", 0.2438, 0.5192, 0.7473], ["O", 0.6518, 0.6403, 0.6868], ["O", 0.3097, 0.226, 0.8452], ["O", 0.3342, 0.1918, 0.9633], ["N", 0.7359, 0.195, 0.7015], ["Mg", 0.13, 0.9535, 0.6594], ["Al", 0.3418, 0.2238, 0.7383], ["O", 0.0959, 0.746, 0.8127], ["O", 0.8365, 0.1713, 0.9646], ["O", 0.9569, 0.1314, 0.9143], ["N", 0.4345, 0.1229, 0.7413], ["O", 0.3349, 0.9793, 0.7948], ["Mg", 0.8413, 0.9698, 0.939], ["Al", 0.6204, 0.4306, 0.8457], ["Mg", 0.2315, 0.9485, 0.7204], ["O", 0.1551, 0.8153, 0.6359], ["O", 0.3064, 0.4957, 0.8535], ["O", 0.2913, 0.8607, 0.8551], ["Al", 0.6417, 0.9918, 0.7063], ["Al", 0.1781, 0.5259, 0.6606], ["Al", 0.8749, 0.3709, 0.8389], ["O", 0.6174, 0.5906, 0.8526], ["O", 0.1907, 0.3435, 0.9644], ["Al", 0.1347, 0.8738, 0.7806], ["O", 0.0678, 0.4126, 0.694], ["O", 0.1122, 0.4284, 0.9063], ["O", 0.1739, 0.6842, 0.6805], ["Al", 0.623, 0.4947, 0.7823], ["O", 0.0095, 0.498, 0.9629], ["O", 0.3169, 0.9901, 0.6803], ["Al", 0.0916, 0.1184, 0.7665], ["Mg", 0.496, 0.6513, 0.8283], ["Mg", 0.4234, 0.8697, 0.9296], ["O", 0.6223, 0.0781, 0.7949], ["Mg", 0.1476, 0.6291, 0.7263], ["Al", 0.1478, 0.2006, 0.6492], ["Mg", 0.83, 0.8238, 0.7804], ["O", 0.5113, 0.0005, 0.8948], ["O", 0.5093, 0.5062, 0.6376], ["O", 0.8019, 0.9613, 0.6952], ["N", 0.0036, 0.0228, 0.6386], ["Al", 0.3432, 0.8452, 0.6635], ["Al", 0.4484, 0.1519, 0.6583], ["Al", 0.6844, 0.1851, 0.9477], ["Mg", 0.1707, 0.5348, 0.8234], ["N", 0.3474, 0.362, 0.9065], ["Al", 0.1275, 0.5897, 0.8911], ["N", 0.5102, 0.5174, 0.9624], ["O", 0.7855, 0.9602, 0.8076], ["O", 0.166, 0.3628, 0.6346], ["O", 0.5505, 0.2817, 0.8735]]}, "structure_after_r2scan": {"lattice_angstrom": [[9.228, 5.328, 0.0], [-9.228, 5.328, 0.0], [0.0, 0.0, 45.69]], "sites_fractional": [["Si", 1.0, 0.5007, 0.5998], ["Si", 0.1627, 0.8303, 0.5994], ["Si", 0.9959, 0.0015, 0.6009], ["Si", 0.1639, 0.3411, 0.598], ["Si", 0.3315, 0.6708, 0.5998], ["Si", 0.3259, 0.1707, 0.6009], ["Si", 0.5, 0.4995, 0.6011], ["Si", 0.6621, 0.83, 0.5997], ["Si", 0.4936, 0.0031, 0.6006], ["Si", 0.6619, 0.3317, 0.5981], ["Si", 0.8345, 0.6633, 0.6007], ["Si", 0.8286, 0.1658, 0.5993], ["C", 0.165, 0.6664, 0.5854], ["C", 0.3278, 0.0017, 0.5867], ["C", 0.162, 0.1707, 0.586], ["C", 0.3347, 0.5049, 0.5866], ["C", 0.4971, 0.8365, 0.5868], ["C", 0.4955, 0.3331, 0.5859], ["C", 0.6668, 0.6651, 0.5868], ["C", 0.829, 0.9986, 0.5861], ["C", 0.6619, 0.1648, 0.5858], ["C", 0.8326, 0.4982, 0.5858], ["C", 0.9976, 0.8337, 0.5868], ["C", 0.9956, 0.3339, 0.5856], ["Si", 0.1663, 0.6664, 0.5445], ["Si", 0.3324, 0.0006, 0.5451], ["Si", 0.1659, 0.1672, 0.5448], ["Si", 0.3342, 0.5011, 0.5449], ["Si", 0.4993, 0.8342, 0.5451], ["Si", 0.4987, 0.3332, 0.5448], ["Si", 0.667, 0.666, 0.5452], ["Si", 0.8327, 0.9995, 0.5449], ["Si", 0.6654, 0.1656, 0.5446], ["Si", 0.8335, 0.4997, 0.5447], ["Si", 0.9993, 0.8334, 0.5452], ["Si", 0.9988, 0.3333, 0.5445], ["C", 0.1667, 0.5, 0.531], ["C", 0.3333, 0.8333, 0.531], ["C", 0.1667, 1.0, 0.531], ["C", 0.3333, 0.3333, 0.531], ["C", 0.5, 0.6667, 0.531], ["C", 0.5, 0.1667, 0.531], ["C", 0.6667, 0.5, 0.531], ["C", 0.8333, 0.8333, 0.531], ["C", 0.6667, 1.0, 0.531], ["C", 0.8333, 0.3333, 0.531], ["C", 0.0, 0.6667, 0.531], ["C", 0.0, 0.1667, 0.531], ["Si", 0.1667, 0.5, 0.4896], ["Si", 0.3333, 0.8333, 0.4896], ["Si", 0.1667, 1.0, 0.4896], ["Si", 0.3333, 0.3333, 0.4896], ["Si", 0.5, 0.6667, 0.4896], ["Si", 0.5, 0.1667, 0.4896], ["Si", 0.6667, 0.5, 0.4896], ["Si", 0.8333, 0.8333, 0.4896], ["Si", 0.6667, 1.0, 0.4896], ["Si", 0.8333, 0.3333, 0.4896], ["Si", 0.0, 0.6667, 0.4896], ["Si", 0.0, 0.1667, 0.4896], ["C", 0.1667, 0.6667, 0.4758], ["C", 0.3333, 0.0, 0.4758], ["C", 0.1667, 0.1667, 0.4758], ["C", 0.3333, 0.5, 0.4758], ["C", 0.5, 0.8333, 0.4758], ["C", 0.5, 0.3333, 0.4758], ["C", 0.6667, 0.6667, 0.4758], ["C", 0.8333, 0.0, 0.4758], ["C", 0.6667, 0.1667, 0.4758], ["C", 0.8333, 0.5, 0.4758], ["C", 0.0, 0.8333, 0.4758], ["C", 0.0, 0.3333, 0.4758], ["Si", 0.1667, 0.6667, 0.4345], ["Si", 0.3333, 0.0, 0.4345], ["Si", 0.1667, 0.1667, 0.4345], ["Si", 0.3333, 0.5, 0.4345], ["Si", 0.5, 0.8333, 0.4345], ["Si", 0.5, 0.3333, 0.4345], ["Si", 0.6667, 0.6667, 0.4345], ["Si", 0.8333, 0.0, 0.4345], ["Si", 0.6667, 0.1667, 0.4345], ["Si", 0.8333, 0.5, 0.4345], ["Si", 0.0, 0.8333, 0.4345], ["Si", 0.0, 0.3333, 0.4345], ["C", 1.0, 0.5, 0.4208], ["C", 0.1667, 0.8333, 0.4208], ["C", 0.0, 0.0, 0.4208], ["C", 0.1667, 0.3333, 0.4208], ["C", 0.3333, 0.6667, 0.4208], ["C", 0.3333, 0.1667, 0.4208], ["C", 0.5, 0.5, 0.4208], ["C", 0.6667, 0.8333, 0.4208], ["C", 0.5, 1.0, 0.4208], ["C", 0.6667, 0.3333, 0.4208], ["C", 0.8333, 0.6667, 0.4208], ["C", 0.8333, 0.1667, 0.4208], ["Si", 1.0, 0.5, 0.3794], ["Si", 0.1667, 0.8333, 0.3794], ["Si", 0.0, 0.0, 0.3794], ["Si", 0.1667, 0.3333, 0.3794], ["Si", 0.3333, 0.6667, 0.3794], ["Si", 0.3333, 0.1667, 0.3794], ["Si", 0.5, 0.5, 0.3794], ["Si", 0.6667, 0.8333, 0.3794], ["Si", 0.5, 1.0, 0.3794], ["Si", 0.6667, 0.3333, 0.3794], ["Si", 0.8333, 0.6667, 0.3794], ["Si", 0.8333, 0.1667, 0.3794], ["C", 0.1667, 0.6667, 0.3656], ["C", 0.3333, 0.0, 0.3656], ["C", 0.1667, 0.1667, 0.3656], ["C", 0.3333, 0.5, 0.3656], ["C", 0.5, 0.8333, 0.3656], ["C", 0.5, 0.3333, 0.3656], ["C", 0.6667, 0.6667, 0.3656], ["C", 0.8333, 0.0, 0.3656], ["C", 0.6667, 0.1667, 0.3656], ["C", 0.8333, 0.5, 0.3656], ["C", 0.0, 0.8333, 0.3656], ["C", 0.0, 0.3333, 0.3656], ["H", 0.1667, 0.6667, 0.3421], ["H", 0.3333, 0.0, 0.3421], ["H", 0.1667, 0.1667, 0.3421], ["H", 0.3333, 0.5, 0.3421], ["H", 0.5, 0.8333, 0.3421], ["H", 0.5, 0.3333, 0.3421], ["H", 0.6667, 0.6667, 0.3421], ["H", 0.8333, 0.0, 0.3421], ["H", 0.6667, 0.1667, 0.3421], ["H", 0.8333, 0.5, 0.3421], ["H", 0.0, 0.8333, 0.3421], ["H", 0.0, 0.3333, 0.3421], ["Si", 0.0008, 0.4942, 0.9985], ["Si", 0.1692, 0.8346, 0.9985], ["Si", 0.0035, 0.9979, 0.9993], ["Si", 0.1704, 0.3312, 0.0002], ["Si", 0.3357, 0.665, 0.0075], ["Si", 0.3377, 0.1706, 0.9995], ["Si", 0.5062, 0.5027, 0.9991], ["Si", 0.6711, 0.8314, 0.0008], ["Si", 0.5044, 0.002, 0.9967], ["Si", 0.6696, 0.332, 0.9995], ["Si", 0.8354, 0.664, 0.0006], ["Si", 0.834, 0.1645, 0.0008], ["C", 0.1676, 0.6659, 0.0127], ["C", 0.3361, 0.0007, 0.0119], ["C", 0.169, 0.1654, 0.0139], ["C", 0.3359, 0.4983, 0.0142], ["C", 0.5028, 0.8335, 0.013], ["C", 0.5033, 0.3347, 0.0134], ["C", 0.6701, 0.6661, 0.0145], ["C", 0.8364, 0.9991, 0.0136], ["C", 0.6681, 0.1649, 0.0141], ["C", 0.8371, 0.4987, 0.0135], ["C", 0.0027, 0.8315, 0.0135], ["C", 0.0033, 0.3314, 0.0133], ["Si", 0.1658, 0.6666, 0.0554], ["Si", 0.3339, 0.0008, 0.0541], ["Si", 0.1665, 0.1659, 0.0549], ["Si", 0.3338, 0.499, 0.0559], ["Si", 0.5009, 0.8342, 0.0555], ["Si", 0.5009, 0.3335, 0.0547], ["Si", 0.6675, 0.666, 0.0553], ["Si", 0.8343, 0.9998, 0.055], ["Si", 0.6663, 0.1663, 0.0548], ["Si", 0.8337, 0.4992, 0.0547], ["Si", 0.0006, 0.8334, 0.0548], ["Si", 1.0, 0.3326, 0.0548], ["C", 0.1667, 0.5, 0.0688], ["C", 0.3333, 0.8333, 0.0688], ["C", 0.1667, 1.0, 0.0688], ["C", 0.3333, 0.3333, 0.0688], ["C", 0.5, 0.6667, 0.0688], ["C", 0.5, 0.1667, 0.0688], ["C", 0.6667, 0.5, 0.0688], ["C", 0.8333, 0.8333, 0.0688], ["C", 0.6667, 1.0, 0.0688], ["C", 0.8333, 0.3333, 0.0688], ["C", 0.0, 0.6667, 0.0688], ["C", 0.0, 0.1667, 0.0688], ["Si", 0.1667, 0.5, 0.1102], ["Si", 0.3333, 0.8333, 0.1102], ["Si", 0.1667, 1.0, 0.1102], ["Si", 0.3333, 0.3333, 0.1102], ["Si", 0.5, 0.6667, 0.1102], ["Si", 0.5, 0.1667, 0.1102], ["Si", 0.6667, 0.5, 0.1102], ["Si", 0.8333, 0.8333, 0.1102], ["Si", 0.6667, 1.0, 0.1102], ["Si", 0.8333, 0.3333, 0.1102], ["Si", 0.0, 0.6667, 0.1102], ["Si", 0.0, 0.1667, 0.1102], ["C", 0.1667, 0.6667, 0.124], ["C", 0.3333, 0.0, 0.124], ["C", 0.1667, 0.1667, 0.124], ["C", 0.3333, 0.5, 0.124], ["C", 0.5, 0.8333, 0.124], ["C", 0.5, 0.3333, 0.124], ["C", 0.6667, 0.6667, 0.124], ["C", 0.8333, 0.0, 0.124], ["C", 0.6667, 0.1667, 0.124], ["C", 0.8333, 0.5, 0.124], ["C", 0.0, 0.8333, 0.124], ["C", 0.0, 0.3333, 0.124], ["Si", 0.1667, 0.6667, 0.1653], ["Si", 0.3333, 0.0, 0.1653], ["Si", 0.1667, 0.1667, 0.1653], ["Si", 0.3333, 0.5, 0.1653], ["Si", 0.5, 0.8333, 0.1653], ["Si", 0.5, 0.3333, 0.1653], ["Si", 0.6667, 0.6667, 0.1653], ["Si", 0.8333, 0.0, 0.1653], ["Si", 0.6667, 0.1667, 0.1653], ["Si", 0.8333, 0.5, 0.1653], ["Si", 0.0, 0.8333, 0.1653], ["Si", 0.0, 0.3333, 0.1653], ["C", 1.0, 0.5, 0.179], ["C", 0.1667, 0.8333, 0.179], ["C", 0.0, 0.0, 0.179], ["C", 0.1667, 0.3333, 0.179], ["C", 0.3333, 0.6667, 0.179], ["C", 0.3333, 0.1667, 0.179], ["C", 0.5, 0.5, 0.179], ["C", 0.6667, 0.8333, 0.179], ["C", 0.5, 1.0, 0.179], ["C", 0.6667, 0.3333, 0.179], ["C", 0.8333, 0.6667, 0.179], ["C", 0.8333, 0.1667, 0.179], ["Si", 1.0, 0.5, 0.2204], ["Si", 0.1667, 0.8333, 0.2204], ["Si", 0.0, 0.0, 0.2204], ["Si", 0.1667, 0.3333, 0.2204], ["Si", 0.3333, 0.6667, 0.2204], ["Si", 0.3333, 0.1667, 0.2204], ["Si", 0.5, 0.5, 0.2204], ["Si", 0.6667, 0.8333, 0.2204], ["Si", 0.5, 1.0, 0.2204], ["Si", 0.6667, 0.3333, 0.2204], ["Si", 0.8333, 0.6667, 0.2204], ["Si", 0.8333, 0.1667, 0.2204], ["C", 0.1667, 0.6667, 0.2342], ["C", 0.3333, 0.0, 0.2342], ["C", 0.1667, 0.1667, 0.2342], ["C", 0.3333, 0.5, 0.2342], ["C", 0.5, 0.8333, 0.2342], ["C", 0.5, 0.3333, 0.2342], ["C", 0.6667, 0.6667, 0.2342], ["C", 0.8333, 0.0, 0.2342], ["C", 0.6667, 0.1667, 0.2342], ["C", 0.8333, 0.5, 0.2342], ["C", 0.0, 0.8333, 0.2342], ["C", 0.0, 0.3333, 0.2342], ["H", 0.1667, 0.6667, 0.2577], ["H", 0.3333, 0.0, 0.2577], ["H", 0.1667, 0.1667, 0.2577], ["H", 0.3333, 0.5, 0.2577], ["H", 0.5, 0.8333, 0.2577], ["H", 0.5, 0.3333, 0.2577], ["H", 0.6667, 0.6667, 0.2577], ["H", 0.8333, 0.0, 0.2577], ["H", 0.6667, 0.1667, 0.2577], ["H", 0.8333, 0.5, 0.2577], ["H", 0.0, 0.8333, 0.2577], ["H", 0.0, 0.3333, 0.2577], ["O", 0.7459, 0.7588, 0.9158], ["Mg", 0.0461, 0.0587, 0.8867], ["Mg", 0.4197, 0.6937, 0.7647], ["N", 0.7522, 0.1672, 0.852], ["N", 0.4962, 0.5587, 0.7827], ["O", 0.0083, 0.9941, 0.9636], ["O", 0.1763, 0.3573, 0.8046], ["O", 0.0313, 0.4685, 0.8582], ["O", 0.5567, 0.9119, 0.7455], ["O", 0.6405, 0.4226, 0.7471], ["O", 0.6753, 0.3222, 0.9644], ["Mg", 0.7511, 0.2606, 0.6591], ["Mg", 0.8107, 0.9905, 0.6527], ["N", 0.7819, 0.7392, 0.739], ["Mg", 0.6012, 0.2579, 0.7197], ["O", 0.0471, 0.6786, 0.9027], ["O", 0.9302, 0.4508, 0.7393], ["Al", 0.3056, 0.4186, 0.7747], ["O", 0.1611, 0.8291, 0.9623], ["Mg", 0.7552, 0.0295, 0.7691], ["Al", 0.4237, 0.8269, 0.8727], ["O", 0.4719, 0.0083, 0.6374], ["N", 0.3295, 0.6745, 0.8986], ["Mg", 0.5822, 0.5538, 0.7283], ["O", 0.9495, 0.4254, 0.8039], ["Mg", 0.1205, 0.8465, 0.8759], ["O", 0.6788, 0.8217, 0.9652], ["Al", 0.3573, 0.2151, 0.8834], ["Al", 0.6723, 0.6634, 0.9479], ["Al", 0.2266, 0.4031, 0.7101], ["O", 0.523, 0.284, 0.682], ["Mg", 0.4022, 0.3759, 0.673], ["Al", 0.8894, 0.3585, 0.7063], ["O", 0.3309, 0.6871, 0.8059], ["O", 0.9561, 0.8749, 0.8638], ["Al", 0.4805, 0.0136, 0.7665], ["Mg", 0.7624, 0.7227, 0.8757], ["Mg", 0.013, 0.3629, 0.7663], ["O", 0.8024, 0.6067, 0.7903], ["O", 0.0351, 0.1728, 0.8537], ["Mg", 0.6804, 0.4905, 0.6596], ["Mg", 0.1835, 0.0095, 0.9429], ["O", 0.0195, 0.5087, 0.6363], ["O", 0.8483, 0.6428, 0.636], ["O", 0.1527, 0.2235, 0.6869], ["Mg", 0.3578, 0.1621, 0.806], ["O", 0.3785, 0.3698, 0.7202], ["N", 0.043, 0.9542, 0.7922], ["Al", 0.2034, 0.2982, 0.839], ["O", 0.1447, 0.0633, 0.7311], ["Mg", 0.9297, 0.2348, 0.884], ["N", 0.1162, 0.7573, 0.7476], ["Al", 0.3517, 0.3509, 0.9459], ["N", 0.3068, 0.176, 0.6387], ["O", 0.5478, 0.8406, 0.8459], ["Mg", 0.9588, 0.9881, 0.8287], ["Al", 0.914, 0.5718, 0.8115], ["O", 0.752, 0.2311, 0.9121], ["O", 0.3268, 0.6768, 0.6366], ["Mg", 0.9904, 0.6486, 0.9436], ["O", 0.5492, 0.3385, 0.8102], ["O", 0.8003, 0.4746, 0.8422], ["O", 0.6523, 0.3229, 0.6335], ["Mg", 0.8782, 0.6095, 0.7445], ["O", 0.2801, 0.2365, 0.7732], ["Al", 0.9866, 0.6379, 0.662], ["O", 0.8479, 0.4674, 0.6811], ["Al", 0.6713, 0.0043, 0.8267], ["N", 0.9574, 0.1566, 0.7542], ["O", 0.6553, 0.8241, 0.6351], ["O", 0.8271, 0.6591, 0.9643], ["N", 0.5213, 0.0058, 0.9601], ["O", 0.9684, 0.7803, 0.6847], ["Mg", 0.5114, 0.6807, 0.6626], ["O", 0.3266, 0.5169, 0.68], ["Al", 0.2986, 0.483, 0.8932], ["O", 0.822, 0.1623, 0.6351], ["O", 0.2181, 0.0394, 0.8991], ["Mg", 0.9813, 0.0976, 0.7128], ["Al", 0.8069, 0.7735, 0.7006], ["Mg", 0.0146, 0.3027, 0.9413], ["Al", 0.6314, 0.1594, 0.8824], ["Al", 0.2794, 0.8086, 0.8182], ["O", 0.4874, 0.8477, 0.6837], ["N", 0.2333, 0.4953, 0.7468], ["O", 0.6414, 0.621, 0.6865], ["O", 0.2995, 0.2056, 0.8453], ["O", 0.3311, 0.185, 0.9632], ["N", 0.7287, 0.175, 0.7017], ["Mg", 0.1126, 0.9353, 0.6594], ["Al", 0.3315, 0.2029, 0.7374], ["O", 0.0877, 0.7236, 0.8124], ["O", 0.8336, 0.1662, 0.9645], ["O", 0.9504, 0.1166, 0.9139], ["N", 0.4243, 0.1018, 0.741], ["O", 0.3258, 0.9563, 0.7944], ["Mg", 0.8369, 0.9589, 0.939], ["Al", 0.6113, 0.4114, 0.8455], ["Mg", 0.2172, 0.9248, 0.7202], ["O", 0.1579, 0.8115, 0.6355], ["O", 0.2975, 0.4771, 0.8535], ["O", 0.2817, 0.8403, 0.8551], ["Al", 0.6313, 0.9725, 0.7062], ["Al", 0.1728, 0.5139, 0.6601], ["Al", 0.8657, 0.3508, 0.8388], ["O", 0.6098, 0.5727, 0.8521], ["O", 0.1885, 0.3382, 0.9643], ["Al", 0.1257, 0.8501, 0.7804], ["O", 0.0636, 0.4029, 0.6935], ["O", 0.1057, 0.4121, 0.906], ["O", 0.1668, 0.6711, 0.6801], ["Al", 0.6133, 0.474, 0.7824], ["O", 0.008, 0.4926, 0.963], ["O", 0.3014, 0.9727, 0.6801], ["Al", 0.0806, 0.0953, 0.766], ["Mg", 0.4865, 0.6313, 0.8279], ["Mg", 0.4195, 0.8559, 0.9296], ["O", 0.6133, 0.0568, 0.7943], ["Mg", 0.1369, 0.6057, 0.7257], ["Al", 0.1434, 0.1922, 0.6493], ["Mg", 0.8217, 0.8016, 0.7802], ["O", 0.5033, 0.9835, 0.8946], ["O", 0.5077, 0.501, 0.6369], ["O", 0.7904, 0.9408, 0.695], ["N", 0.9991, 0.0158, 0.6383], ["Al", 0.3314, 0.8304, 0.6628], ["Al", 0.427, 0.1306, 0.6591], ["Al", 0.6802, 0.1768, 0.9475], ["Mg", 0.1602, 0.5139, 0.8232], ["N", 0.3415, 0.3469, 0.9064], ["Al", 0.1204, 0.573, 0.8911], ["N", 0.5055, 0.5111, 0.962], ["O", 0.7744, 0.9371, 0.8076], ["O", 0.1614, 0.3547, 0.6346], ["O", 0.542, 0.2636, 0.8734]]}, "definitions": "The barrier for holes is the channel's valence edge less the insulator's, and that for electrons is the insulator's conduction edge less the channel's. By our own rule, the glass's valence edge passes over one filled level for every 20 anions, which in oxides usually puts it 0.2 to 0.7 eV under the highest, and with nitrogen can put it further. Its conduction edge passes over up to as many empty levels that are spread over fewer than ten atoms.", "run_times": ["r²SCAN and HSE06 on the channel's crystal (8 atoms): 8 s on 16 vCPUs (Intel Xeon).", "melt, quench and vibrations of the glass with PET-MAD, 6 runs (128 atoms): 2,380 to 2,779 s each on 4 vCPUs (AMD EPYC).", "r²SCAN relaxation of the glass in the DFT code, 6 runs (128 atoms): 133 to 356 s each on 16 vCPUs (AMD EPYC).", "levels of the glass in the DFT code, once with HSE06 and twice with dielectric-dependent PBE0, 6 runs (128 atoms): 205 to 365 s each on 16 vCPUs (AMD EPYC, Intel Xeon).", "melt and quench of the insulator on the channel with PET-MAD, 10 runs (303 atoms): 618 to 1,662 s each on 16 vCPUs (AMD EPYC, Intel Xeon).", "r²SCAN relaxation of the stack in the DFT code, 10 runs (399 atoms): 177 to 611 s each on 16 vCPUs (Intel Xeon)."]}